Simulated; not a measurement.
{"material": "amorphous SiO₂/largely crystalline HfO₂ with an oxide layer of 75% Sr and 25% Tc", "family": "dipole layers between amorphous silica and largely crystalline hafnia", "design": {"dopant": "Tc", "codopant": "Sr", "share": 75}, "added_cations_1e14_per_cm2": {"Sr": 5.44, "Tc": 1.81}, "method": "Learned potentials made this structure. NEP89 quenched the two films, and PET-MAD relaxed them, and then, with every mass set to 25 u, melted the middle of the stack at 5000 K, held it at 3200 K for 4.5 ps, cooled it to 1400 K in 9 ps and then to 100 K, and relaxed it. r²SCAN at 500 eV (PAW, Γ point, dipole correction) then relaxed it for up to 12 steps, towards 0.12 eV/Å. Atoms tagged 0 stayed where the potentials put them, and those tagged 2 moved as one body. The undoped stacks' and crystalline oxides' values were calculated beforehand in the DFT code, with the same PAW files. A threshold shift is the vacuum step of a blank, which is the same stack with a layer of HfO₂, less this stack's. In trials with Tc alone, no chain of bonds joined the silica to the hafnia in 8 of 11 cells. The shift of such a cell is that of two separate faces with the oxide between them, and not of a bonded gate stack.", "check_against_measurements": "This method missed its check: for six elements, differences between mean shifts were 0.32 V off, where 0.25 was allowed and predicting no change gives 0.44. That supports a large change's direction, and not its size. The other quantities are unchecked. Measured with Sr alone, in other stacks: the most negative of five caps of unknown dose (Kirsch et al., Applied Physics Letters, 2008), whose shifts were 0.25 to 0.6 V in size (Sivasubramani et al., VLSI Symposium 2007). No measured shift was compared for Tc.", "limits": "There is no silicon channel, gate metal or fixed charge, and the layer was put at the interface by hand. The potentials have no explicit long-range electrostatics. PET-MAD's energies favour large dipoles more than r²SCAN's do, so it probably exaggerates differences between layers. The slab's free faces can set its gap. The melt's height is fixed by an assumed volume for each oxide, which the added thickness mostly repeats.", "note": "This is one small glass. Its step scatters from glass to glass by 0.6 to 1.2 V, depending on the layer, so only the mean of many is a prediction. A state's shares are as the DFT code divides it among the atoms, and another division would give other shares.", "zero_of_the_shifts": "The blank only adds HfO₂ to HfO₂, which should shift nothing, yet its vacuum step lies 0.26 ± 0.05 V from that of the stack with no layer, for an unknown cause. So the zero of these shifts is unsure by about that much, and those from the blank were mostly more negative than the measured ones.", "threshold_shift_of_all_cells_V": {"mean": -0.883, "standard_error": 0.09, "cells": 110, "mean_from_the_stack_with_no_layer": -0.602}, "r2SCAN": {"vacuum_step_hafnia_less_silica_eV": -0.476, "slab_gap_eV": 0.801, "highest_filled_state_shares": {"O": 0.94, "Si": 0.0, "Hf": 0.06, "Sr": 0.0, "Tc": 0.0}, "lowest_empty_state_shares": {"O": 0.5, "Si": 0.0, "Hf": 0.01, "Sr": 0.01, "Tc": 0.49}, "threshold_shift_V": -0.579, "largest_force_left_eV_per_angstrom": 0.059, "dopants": {"Sr": {"effective_coordination_number": 5.08, "oxygen_bond_angstrom": 2.504, "share_of_its_oxygens_on_Si": 0.5, "share_of_its_oxygens_on_Hf": 0.38}, "Tc": {"effective_coordination_number": 4.07, "oxygen_bond_angstrom": 1.733, "share_of_its_oxygens_on_Si": 0.0, "share_of_its_oxygens_on_Hf": 0.38}}, "Si_O_Si_bridges": 44, "oxygens_on_one_Si": 8, "O_O_bonds": 0}, "structure_from_the_learned_potentials": {"cell_angstrom": [10.5, 10.5, 30.0], "elements": "O Si O O O Si Si Si Si O O Si O O Si O O Si O O O Si O O O O O Si Si Si O O O O O Si O Si O Si O O O Si Si O O O Si Si O O Si O Si O O O O O O Si O O Si O O O O O O Si Hf O O Hf O Hf O Hf O O Hf O Hf O O O O O Hf Hf Hf O O Hf O O O Hf O Hf O Hf O O O O Hf Hf Hf Hf O Hf O O O Hf O O O O O Hf O Hf O O O O Hf O O O O Hf O O O O O Hf O O O Sr Sr Tc O Sr O Sr O O O O Sr O Tc O O O O Sr O", "tags": "000101101000011110101101111000110100010111000001100111101000011001010111222211211122221111112221221122221111221112222112212122111112211121222211111111111111111111111", "positions_angstrom": [[9.705, 2.914, 5.353], [5.353, 4.503, 6.764], [2.316, 9.972, 5.878], [5.766, 3.798, 10.714], [0.91, 6.389, 7.694], [8.505, 6.664, 12.347], [6.402, 9.491, 10.944], [0.956, 6.766, 6.094], [1.006, 6.548, 11.704], [6.154, 0.969, 7.96], [7.594, 1.298, 5.791], [10.492, 2.656, 8.504], [0.578, 3.699, 7.408], [5.734, 8.696, 12.131], [4.474, 2.683, 10.935], [1.229, 6.978, 10.131], [1.712, 9.892, 10.498], [9.18, 1.547, 6.13], [5.178, 10.375, 10.358], [6.654, 5.392, 6.385], [0.024, 0.758, 15.282], [1.337, 9.378, 12.034], [1.204, 1.643, 8.881], [10.188, 9.352, 12.131], [8.06, 7.767, 13.473], [6.676, 8.185, 15.628], [7.505, 5.439, 12.534], [7.882, 5.614, 7.39], [3.874, 9.891, 6.414], [2.011, 6.292, 8.879], [8.466, 7.28, 10.807], [6.254, 6.27, 9.956], [5.508, 2.968, 6.247], [1.545, 5.028, 11.804], [10.183, 0.298, 5.78], [0.75, 9.684, 6.343], [4.953, 0.424, 5.712], [7.428, 7.332, 9.577], [9.308, 1.839, 7.728], [1.691, 3.979, 10.558], [9.86, 0.401, 10.122], [2.883, 3.048, 11.155], [0.666, 5.363, 5.271], [6.073, 1.426, 6.394], [3.725, 6.947, 6.577], [9.153, 5.271, 6.546], [5.13, 4.514, 8.385], [2.364, 4.785, 9.324], [9.154, 0.956, 14.472], [10.303, 4.247, 6.087], [4.221, 5.457, 6.119], [0.173, 3.487, 9.995], [0.806, 0.113, 9.341], [8.222, 10.109, 14.584], [6.251, 4.732, 9.484], [3.804, 10.355, 7.979], [9.342, 1.237, 12.781], [2.442, 7.147, 5.641], [4.506, 8.368, 6.34], [0.769, 9.697, 7.977], [0.193, 8.203, 5.878], [8.111, 8.525, 14.952], [1.777, 7.812, 12.407], [7.91, 7.113, 8.041], [4.909, 0.551, 8.928], [4.065, 8.81, 14.895], [7.689, 4.542, 8.611], [4.354, 1.968, 9.485], [3.37, 6.848, 8.173], [7.657, 10.403, 11.451], [6.846, 8.809, 9.549], [9.259, 0.081, 11.61], [0.938, 6.466, 24.29], [0.93, 2.464, 22.722], [0.938, 4.989, 22.906], [4.436, 1.212, 24.302], [9.634, 1.081, 20.862], [2.505, 10.031, 19.241], [2.688, 5.316, 24.722], [0.876, 2.13, 20.654], [4.447, 6.544, 16.569], [5.173, 8.361, 18.709], [6.186, 3.875, 23.196], [6.188, 0.064, 24.729], [0.935, 1.209, 24.302], [7.934, 10.243, 22.908], [6.347, 1.08, 20.63], [8.175, 3.639, 18.91], [2.7, 8.563, 20.783], [2.614, 3.625, 21.099], [4.891, 8.908, 16.692], [4.496, 2.019, 20.613], [7.937, 6.465, 24.293], [4.433, 7.713, 22.715], [0.936, 10.244, 22.901], [9.821, 4.766, 19.25], [2.685, 2.506, 24.677], [7.932, 2.466, 22.717], [0.703, 8.773, 19.032], [9.618, 10.154, 19.444], [6.189, 7.755, 24.67], [7.936, 1.214, 24.301], [4.437, 10.24, 22.914], [2.686, 3.874, 23.201], [9.718, 3.66, 21.047], [5.918, 0.03, 17.189], [0.9, 3.374, 19.05], [4.382, 0.268, 19.454], [6.186, 9.127, 23.198], [9.685, 9.13, 23.187], [6.34, 10.126, 19.196], [2.756, 4.463, 19.302], [5.061, 2.039, 12.274], [4.437, 6.46, 24.297], [2.68, 7.758, 24.668], [9.679, 2.51, 24.678], [7.932, 7.715, 22.708], [0.795, 7.486, 20.528], [3.778, 6.037, 19.633], [9.687, 5.32, 24.72], [4.436, 4.989, 22.907], [1.165, 5.885, 19.399], [9.687, 7.761, 24.658], [4.742, 7.471, 20.484], [4.433, 2.462, 22.717], [2.685, 9.126, 23.193], [2.99, 9.592, 17.332], [8.079, 0.91, 18.805], [9.164, 6.48, 17.923], [6.235, 8.941, 21.072], [7.883, 7.54, 20.645], [9.688, 0.066, 24.718], [6.187, 5.314, 24.721], [9.71, 8.878, 21.096], [2.532, 1.028, 20.806], [7.868, 2.451, 20.545], [2.682, 0.064, 24.721], [6.372, 6.36, 20.544], [7.936, 4.993, 22.905], [0.939, 7.715, 22.704], [6.183, 2.506, 24.672], [9.684, 3.877, 23.201], [0.832, 0.771, 18.841], [2.0, 10.254, 13.161], [0.94, 6.502, 15.845], [1.469, 9.038, 15.359], [7.069, 2.31, 17.041], [3.968, 4.997, 16.012], [9.434, 8.062, 15.766], [7.36, 3.082, 12.735], [3.572, 5.185, 14.369], [4.322, 10.446, 13.155], [10.214, 4.427, 17.006], [2.666, 4.299, 16.962], [4.155, 3.053, 18.964], [6.167, 3.469, 21.116], [5.566, 7.029, 13.705], [8.729, 5.579, 15.152], [9.834, 6.073, 16.34], [8.026, 8.848, 19.104], [8.243, 2.214, 14.92], [9.495, 6.335, 20.568], [10.095, 6.402, 12.458], [0.912, 2.296, 16.861], [5.323, 3.951, 16.057]]}, "structure_after_r2SCAN": {"cell_angstrom": [10.5, 10.5, 30.0], "elements": "O Si O O O Si Si Si Si O O Si O O Si O O Si O O O Si O O O O O Si Si Si O O O O O Si O Si O Si O O O Si Si O O O Si Si O O Si O Si O O O O O O Si O O Si O O O O O O Si Hf O O Hf O Hf O Hf O O Hf O Hf O O O O O Hf Hf Hf O O Hf O O O Hf O Hf O Hf O O O O Hf Hf Hf Hf O Hf O O O Hf O O O O O Hf O Hf O O O O Hf O O O O Hf O O O O O Hf O O O Sr Sr Tc O Sr O Sr O O O O Sr O Tc O O O O Sr O", "tags": "000101101000011110101101111000110100010111000001100111101000011001010111222211211122221111112221221122221111221112222112212122111112211121222211111111111111111111111", "positions_angstrom": [[9.705, 2.914, 5.353], [5.353, 4.503, 6.764], [2.316, 9.972, 5.878], [5.737, 3.819, 10.716], [0.91, 6.389, 7.694], [8.56, 6.586, 12.26], [6.454, 9.511, 10.905], [0.956, 6.766, 6.094], [1.05, 6.542, 11.689], [6.154, 0.969, 7.96], [7.594, 1.298, 5.791], [10.492, 2.656, 8.504], [0.578, 3.699, 7.408], [5.808, 8.668, 12.06], [4.473, 2.688, 10.934], [1.251, 6.987, 10.124], [1.726, 9.894, 10.479], [9.18, 1.547, 6.13], [5.191, 10.348, 10.336], [6.654, 5.392, 6.385], [0.053, 0.636, 15.208], [1.342, 9.377, 12.012], [1.204, 1.643, 8.881], [10.196, 9.341, 12.085], [8.111, 7.705, 13.347], [6.81, 8.05, 15.516], [7.553, 5.365, 12.413], [7.882, 5.614, 7.39], [3.874, 9.891, 6.414], [2.011, 6.292, 8.879], [8.535, 7.212, 10.732], [6.244, 6.296, 9.933], [5.508, 2.968, 6.247], [1.609, 5.031, 11.776], [10.183, 0.298, 5.78], [0.75, 9.684, 6.343], [4.953, 0.424, 5.712], [7.446, 7.335, 9.567], [9.308, 1.839, 7.728], [1.699, 3.97, 10.539], [9.864, 0.404, 10.093], [2.875, 3.024, 11.137], [0.666, 5.363, 5.271], [6.073, 1.426, 6.394], [3.725, 6.947, 6.577], [9.153, 5.271, 6.546], [5.13, 4.514, 8.385], [2.361, 4.778, 9.301], [9.181, 0.878, 14.426], [10.303, 4.247, 6.087], [4.221, 5.457, 6.119], [0.168, 3.493, 9.987], [0.811, 0.112, 9.334], [8.274, 10.018, 14.466], [6.248, 4.745, 9.489], [3.804, 10.355, 7.979], [9.395, 1.23, 12.751], [2.442, 7.147, 5.641], [4.506, 8.368, 6.34], [0.769, 9.697, 7.977], [0.193, 8.203, 5.878], [8.226, 8.431, 14.831], [1.792, 7.817, 12.393], [7.91, 7.113, 8.041], [4.909, 0.551, 8.928], [4.19, 8.653, 14.703], [7.689, 4.542, 8.611], [4.368, 1.965, 9.487], [3.37, 6.848, 8.173], [7.67, 10.456, 11.428], [6.936, 8.838, 9.526], [9.278, 0.087, 11.585], [1.249, 6.284, 23.992], [1.241, 2.282, 22.424], [1.249, 4.807, 22.608], [4.747, 1.03, 24.004], [9.921, 0.914, 20.583], [2.798, 9.912, 19.017], [2.999, 5.133, 24.424], [1.153, 1.973, 20.361], [4.634, 6.371, 16.304], [5.362, 8.245, 18.433], [6.496, 3.693, 22.898], [6.499, -0.118, 24.431], [1.245, 1.027, 24.004], [8.245, 10.06, 22.61], [6.642, 0.923, 20.364], [8.48, 3.501, 18.65], [2.989, 8.402, 20.51], [2.967, 3.464, 20.783], [5.066, 8.856, 16.485], [4.8, 1.903, 20.321], [8.247, 6.283, 23.995], [4.744, 7.531, 22.417], [1.247, 10.062, 22.603], [10.124, 4.619, 18.986], [2.996, 2.324, 24.379], [8.242, 2.283, 22.419], [0.997, 8.623, 18.723], [9.895, 10.004, 19.153], [6.5, 7.573, 24.372], [8.246, 1.032, 24.003], [4.748, 10.058, 22.616], [2.997, 3.692, 22.903], [10.041, 3.493, 20.75], [6.133, -0.055, 16.943], [1.212, 3.234, 18.758], [4.674, 0.151, 19.204], [6.497, 8.945, 22.9], [9.996, 8.948, 22.889], [6.626, 9.98, 18.938], [3.068, 4.304, 19.0], [5.055, 2.027, 12.267], [4.748, 6.278, 23.999], [2.991, 7.576, 24.37], [9.989, 2.328, 24.38], [8.243, 7.533, 22.41], [1.098, 7.341, 20.228], [4.072, 5.893, 19.297], [9.998, 5.138, 24.422], [4.746, 4.807, 22.609], [1.472, 5.732, 19.114], [9.997, 7.578, 24.36], [5.033, 7.292, 20.207], [4.744, 2.279, 22.419], [2.996, 8.944, 22.895], [3.197, 9.631, 17.064], [8.345, 0.771, 18.535], [9.386, 6.335, 17.683], [6.531, 8.767, 20.766], [8.187, 7.374, 20.343], [9.998, -0.116, 24.42], [6.497, 5.132, 24.423], [10.01, 8.718, 20.788], [2.818, 0.885, 20.532], [8.172, 2.28, 20.267], [2.992, -0.119, 24.423], [6.673, 6.208, 20.192], [8.246, 4.81, 22.607], [1.249, 7.532, 22.406], [6.494, 2.324, 24.374], [9.995, 3.695, 22.903], [1.105, 0.633, 18.593], [2.019, 10.253, 13.128], [1.1, 6.42, 15.551], [1.558, 8.927, 15.286], [7.069, 2.294, 16.965], [4.156, 4.866, 15.669], [9.575, 7.959, 15.582], [7.347, 3.038, 12.784], [3.664, 5.149, 14.069], [4.348, 10.371, 13.054], [10.477, 4.307, 16.726], [2.912, 4.128, 16.647], [4.507, 2.926, 18.618], [6.471, 3.31, 20.805], [5.668, 6.96, 13.57], [8.898, 5.462, 14.922], [10.027, 5.932, 16.094], [8.306, 8.695, 18.806], [8.26, 2.121, 14.878], [9.804, 6.175, 20.291], [10.142, 6.347, 12.415], [1.155, 2.13, 16.619], [5.539, 3.852, 15.544]]}, "run_times": ["melt and quench of 2 cells with the learned potential PET-MAD, 64 runs (165 atoms): 2,570 to 5,866 s each on 4 vCPUs (AMD EPYC, Intel Xeon).", "r²SCAN relaxation, 127 runs (165 atoms): 171 to 1,228 s each on 16 vCPUs (AMD EPYC, Intel Xeon).", "HSE06 single point, 4 runs (165 atoms): 699 to 2,235 s each on 16 vCPUs (AMD EPYC, Intel Xeon)."]}